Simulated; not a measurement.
{"formula": "Ag8VS6", "space_group": "Pmn2_1", "property": "Bader charges", "method": {"name": "r²SCAN, with Bader's analysis of the density", "program": "our DFT code", "known_error": "In our tests on over 100 crystals, our DFT code's and VASP's mean charges of an element differed by 0.01 e in the median, and by about 0.3 e at most, in perchlorates, where our DFT code's match a calculation with all the electrons."}, "notes": ["Sites are numbered by element in the order of the structure's list, and are given only where an element's atoms differ by 0.05 e or more.", "A Bader charge is not an oxidation state: in a salt it's usually smaller, and in an alloy it also counts how the atoms share the space.", "Our own script averages the atoms' charges, and gives any maximum of the density on a bond between two like atoms of a non-metal or metalloid to those atoms.", "Electrons between the atoms, as in an electride, count as an atom's unless the density has a maximum there.", "The remaining notes are on the crystal's structure and ground state.", "r²SCAN can give a metal moments that are too large, or that the real one lacks, and can choose the wrong order."], "caution": "The crystal's structure or ground state is in some doubt; see the notes after the results.", "structure": {"cell": {"a": 7.652, "b": 7.456, "c": 10.536}, "sites": [["Ag", "2a", 0, 0.1265, 0], ["Ag", "2a", 0, 0.1964, 0.4433], ["Ag", "4b", 0.1997, 0.0247, 0.2382], ["Ag", "4b", 0.2035, 0.6063, 0.8356], ["Ag", "4b", 0.2215, 0.6487, 0.1183], ["V", "2a", 0, 0.7636, 0.4901], ["S", "2a", 0, 0.3022, 0.2184], ["S", "2a", 0, 0.5275, 0.6219], ["S", "2a", 0, 0.7838, 0.981], ["S", "2a", 0, 0.9953, 0.6244], ["S", "4b", 0.2401, 0.7433, 0.3707]], "relaxed_in": "r²SCAN", "starting_structure": "a calculated one from the Alexandria database"}, "values": {"mean_charges_e": {"Ag": 0.39, "V": 1.56, "S": -0.78}, "charges_of_unlike_sites_e": {"Ag1": 0.44, "Ag2": 0.32, "Ag3": 0.38, "Ag4": 0.4, "Ag5": 0.41, "S1": -0.69, "S2": -0.83, "S3": -0.69, "S4": -0.8, "S5": -0.84}, "mean_basin_volumes_Å3": {"Ag": 19.0, "V": 10.4, "S": 23.0}}, "ground_state": {"method": "r²SCAN", "program": "our DFT code", "energy_above_hull_meV_per_atom": 14, "magnetic_order": "ferromagnetic"}, "notes_on_the_results": {"notes": ["The remaining notes are on the crystal's structure and ground state.", "The ground state's bands, in r²SCAN, touch or overlap only slightly, and that functional can close a real gap."]}, "run_times": {"this_property": ["Our DFT code, r²SCAN single point with Bader charges (30 atoms, 192 k-points, spin-polarised): 9.3 min on 16 vCPUs (Intel Xeon)."]}}